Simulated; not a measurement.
{"formula": "Sc2AgSn3", "space_group": "C2/c", "property": "plasma frequency and Fermi velocity", "method": {"name": "r²SCAN", "program": "The DFT code and BoltzTraP2 26.3.1", "known_error": "In our tests on 28 metals, its plasma frequencies missed the measured ones by 13% in the median and were mostly too high, most of all in the magnets Fe and FeSn, at 1.7 and 2.6 times the measured."}, "notes": ["BoltzTraP2 interpolated the bands from 4730 irreducible k-points. The sums over the Fermi surface are at 300 K, without spin–orbit coupling. The plasma frequency is Drude's, unscreened. All electrons are taken to have one mean free path λ, which isn't calculated. Correlations that make electrons heavier are left out."], "structure": {"cell": {"a": 15.364, "b": 6.035, "c": 5.872, "beta": 100.21}, "sites": [["Sc", "8f", 0.1658, 0.134, 0.0856], ["Ag", "4e", 0, 0.4729, 0.25], ["Sn", "4e", 0, 0.9612, 0.25], ["Sn", "8f", 0.1633, 0.3667, 0.5756]], "relaxed_in": "r²SCAN", "starting_structure": "a calculated one from the Alexandria database"}, "values": {"plasma_frequency_eV": 2.91, "rms_fermi_velocity_1e5_m_per_s": 3.72, "resistivity_times_mean_free_path_1e-16_ohm_m2": 24.5, "lowest_plasma_frequency_eV": 2.47, "highest_plasma_frequency_eV": 3.14, "resistivity_times_mean_free_path_along_best_axis_1e-16_ohm_m2": 21.7, "resistivity_times_mean_free_path_along_worst_axis_1e-16_ohm_m2": 30.2}, "ground_state": {"method": "r²SCAN", "program": "dft", "energy_above_hull_meV_per_atom": 104, "magnetic_order": "none"}, "notes_on_the_results": {"notes": ["The plasma frequency is 3.14 eV at 10° from the normal to the ab plane, 3.09 along b and 2.47 at 10° from a, with a root mean square of 2.91. On their own k-mesh, these sums have 0.52 states per eV and atom at the Fermi level.", "The resistivity times λ is 21.7 × 10⁻¹⁶ Ω m² at 12° from the normal to the ab plane, 23.2 along b and 30.2 at 12° from a, with a harmonic mean of 24.5."]}, "run_times": {"this_property": ["r²SCAN single point with band energies, 11 runs (12 atoms, 160 k-points): from 19 s (bands at 94 k-points) to 1.8 min (bands at 1,721 k-points) on 16 vCPUs (Intel Xeon), summing to 12 min.", "BoltzTraP2, band interpolation and Boltzmann transport, 4 runs (12 atoms, 6 bands): from 2 s (94 irreducible k-points) to 13 s (1,721 irreducible k-points) on 4 vCPUs (AMD EPYC), summing to 23 s.", "BoltzTraP2, band interpolation and Boltzmann transport (12 atoms, 6 bands, 4,730 irreducible k-points): 52 s on 32 vCPUs (Intel Xeon).", "Together these used 3.7 vCPU-hours."]}}